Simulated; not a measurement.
{"material": "amorphous In₈₈Al₆Si₆ oxide", "nominal_atomic_percent": {"Al": 2.37, "In": 34.78, "O": 60.47, "Si": 2.37}, "how_its_cells_were_made": "The learned potential PET-MAD-S 1.6 cooled 6 melts of about 100 atoms (starting temperature 3100 to 3600 K) at 75 to 220 K/ps, with its pressure corrected to DFT's, to 45% of their starting temperature, and then to 300 K in a few ps. VASP, in r²SCAN+rVV10 without spin, then relaxed each glass's atoms and volume at 0 K. Springs kept the hot anions from pairing. So fast a quench leaves more disorder than a real glass has, and the composition may really crystallise or unmix.", "cell": "Number 3 of 6. One cell's values scatter about the glass's.", "atoms_in_the_cell": {"Al": 2, "In": 36, "O": 61, "Si": 2}, "structure": {"method": "A learned potential's quench, last relaxed in r²SCAN+rVV10 by our DFT code.", "cubic_cell_side_angstrom": 11.008, "positions_angstrom": {"Al": [[2.3, 0.37, 2.73], [0.69, 7.58, 6.73]], "In": [[10.56, 5.91, 1.33], [10.66, 2.85, 2.49], [8.62, 2.05, 5.78], [3.71, 1.55, 6.77], [7.89, 2.61, 0.69], [7.68, 5.82, 9.99], [0.63, 1.39, 7.84], [7.5, 4.56, 3.25], [2.11, 9.77, 5.64], [6.16, 10.04, 6.38], [5.46, 1.58, 3.8], [4.19, 7.31, 6.58], [7.44, 5.21, 6.55], [0.03, 8.86, 3.25], [5.66, 10.55, 0.91], [2.27, 5.87, 10.63], [7.94, 8.12, 3.92], [9.21, 2.91, 8.84], [5.51, 8.06, 9.68], [10.96, 7.97, 9.81], [1.38, 4.68, 7.76], [4.49, 4.52, 5.1], [2.98, 9.56, 8.8], [4.51, 9.38, 3.62], [4.47, 4.69, 8.42], [10.96, 0.01, 0.14], [2.64, 4.0, 2.49], [6.14, 2.11, 8.53], [5.27, 6.58, 1.88], [8.51, 0.12, 2.86], [2.89, 1.44, 10.54], [10.38, 5.58, 4.7], [1.33, 2.42, 4.79], [8.32, 8.75, 0.5], [2.57, 9.01, 0.77], [8.25, 10.66, 8.74]], "O": [[7.79, 8.92, 7.48], [1.12, 7.35, 0.75], [1.6, 2.1, 2.59], [3.91, 2.8, 0.9], [4.15, 1.4, 8.84], [2.19, 11.0, 7.38], [2.01, 9.5, 2.8], [9.38, 6.98, 10.91], [6.78, 9.71, 10.23], [5.03, 3.24, 7.0], [9.6, 0.98, 7.54], [6.18, 3.46, 4.31], [3.99, 5.45, 3.18], [9.28, 9.67, 4.14], [9.57, 1.41, 1.38], [6.9, 0.56, 7.43], [4.54, 8.54, 1.71], [8.73, 7.11, 5.7], [5.89, 6.17, 8.7], [6.35, 4.05, 1.37], [10.77, 3.4, 7.72], [6.21, 8.9, 4.72], [1.88, 0.23, 0.99], [2.71, 4.19, 9.36], [3.28, 5.43, 6.78], [7.84, 1.56, 9.83], [0.77, 4.29, 3.82], [4.19, 0.24, 2.66], [1.28, 9.56, 10.03], [7.72, 3.29, 7.39], [9.18, 4.23, 2.04], [8.69, 4.12, 10.41], [10.24, 1.94, 4.43], [7.42, 0.93, 4.5], [9.58, 9.75, 10.0], [10.32, 8.18, 7.69], [2.21, 8.2, 7.34], [3.48, 8.37, 4.99], [4.86, 8.96, 7.79], [10.07, 6.92, 3.11], [8.49, 6.33, 8.08], [5.75, 6.06, 5.8], [6.66, 7.15, 0.22], [7.03, 6.52, 2.99], [1.86, 0.41, 4.49], [6.69, 1.21, 1.78], [7.23, 9.52, 2.11], [5.66, 3.63, 9.96], [3.5, 2.84, 4.33], [0.56, 8.47, 5.23], [1.96, 2.68, 6.75], [0.49, 5.92, 6.34], [1.15, 4.57, 1.05], [3.97, 10.43, 10.65], [0.81, 1.51, 9.89], [0.86, 6.25, 9.12], [10.08, 9.68, 1.55], [3.47, 7.75, 10.1], [8.7, 4.38, 5.04], [4.27, 5.36, 0.44], [4.66, 0.26, 5.45]], "Si": [[8.82, 7.7, 7.22], [5.02, 3.9, 0.42]]}}, "density": {"method": "The volume that VASP's r²SCAN+rVV10 gave after the learned potential's quench.", "known_error": "It was 4% from the measured density (root mean square) in 45 oxide glasses and dense films.", "g_per_cm3": 6.5}, "thermal_conductivity": {"method": "Calculated by the harmonic theory of Allen and Feldman, in r²SCAN+rVV10 without spin, by our plane-wave PAW DFT code. That relaxed the cell's atoms again at its volume, to 0.003 eV/Å, and found its force constants by perturbation theory, at 500 eV and Γ. They were interpolated to 4×4×4 wavevectors, with the long-ranged forces of the Born charges. A mode's diffusivity sums its couplings to the others by the heat flux, and we gave that sum's delta function a Gaussian's standard deviation of 1 meV, which is four spacings of the lower half of the modes. The modes have Bose–Einstein statistics, and the structure is frozen at every temperature. Anharmonicity, the long free paths of sound waves, any electrons' heat and a film's interfaces are left out.", "known_error": "It usually reads low, and it failed its check on films. For about 55 bulk oxide glasses at room temperature, it gave a median 0.8 of the measured value, and 0.65 to 1.1 for eight in ten. About a quarter of those were measured as diffusivities, which we multiplied by our own heat capacities. For 19 oxide and nitride films the median was 0.8 too, but that range was 0.5 to 1.6, and it predicted the changes between one laboratory's films no better than assuming none. In–Zn and In–Ga–Zn oxides read 0.45 to 0.75, and no oxide of Hf or Zr could be checked. Other temperatures are nearly unchecked, and the cold values can be much lower still, as Si₃N₄'s was at 100 K.", "at_300_k_w_per_m_k": 0.742, "along_x_y_and_z_at_300_k_w_per_m_k": [0.781, 0.719, 0.727], "by_temperature_w_per_m_k": {"100 K": 0.428, "150 K": 0.556, "200 K": 0.644, "250 K": 0.702, "300 K": 0.742, "400 K": 0.789, "500 K": 0.814, "600 K": 0.829}}, "dielectric_response": {"method": "Perturbation theory in r²SCAN+rVV10 by our DFT code, on a shifted 2×2×2 mesh, with the ions' part from the harmonic modes at Γ. One soft mode can dominate that part in a cell.", "known_error": "These weren't themselves checked against measurements. In 356 oxide cells both constants were a median 2% above those of a method in VASP, whose static constant erred by about 25% against measured oxides. That one was 1.6 to 1.8 times too high for five of nine films with much La or Zr, and only 0.4 to 0.6 of the four highest measured constants, those of Nb₂O₅, SrTa₂O₆, LaLuO₃ and a bismuth borate.", "electronic_dielectric_constant": 4.28, "static_dielectric_constant": 16.0, "mean_born_charges_e": {"Al": 2.9, "In": 3.23, "O": -2.11, "Si": 3.27}}, "notes_on_the_results": {"remarks": ["3 of the 6 melts showed Bragg peaks at first, and ended amorphous only when cooled again, faster."]}, "run_times": ["r²SCAN+rVV10 relaxation, perturbation theory with a field and Allen–Feldman sums in our DFT code (101 atoms): 627 s on 16 vCPUs (AMD EPYC)."]}